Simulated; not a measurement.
{"formula": "Al2SbAs", "space_group": "P-4m2", "property": "Seebeck coefficient against doping and temperature", "of": {"carriers": "electrons"}, "method": {"name": "Boltzmann equation at a constant relaxation time, on HSE06's bands with spin–orbit coupling, as our own script fitted them to its levels and r²SCAN's", "program": "The DFT code and BoltzTraP2 26.3.1", "known_error": "In our tests on 16 doped crystals with gaps under 1 eV in r²SCAN, it missed 66 measured coefficients by 20 μV/K in the median, and nine in ten by under 70."}, "notes": ["BoltzTraP2 interpolated the bands from 197 k-points that symmetry leaves distinct, and misses further points near the edges by about 1 meV.", "Each mass is that of one parabolic band with as many electrons and the same conductivity or Seebeck coefficient.", "The values without an axis are for grains of all orientations side by side.", "While one sign of carrier conducts, the coefficient depends on how the relaxation time changes with energy, and not on its length. The second set of values has scattering in proportion to the density of states, which in doped crystals missed measurements by more, nearly always falling short, and sometimes had the wrong sign.", "Doping only moves the Fermi level in the static crystal's bands, which is crude at 10²¹ per cm³. Phonon drag and polarons are left out, and whether the crystal can be so doped or so heated isn't calculated.", "The remaining notes are on the crystal's structure and ground state.", "Without spin–orbit coupling, a narrow gap in r²SCAN+rVV10 of a compound of Sb, Te, Hg or Tl can be too wide as well as too narrow.", "With spin–orbit coupling a gap in r²SCAN+rVV10 is usually too narrow, so it needn't be nearer the real one than the gap without."], "caution": "Some of these results are doubtful; see the notes after them.", "values": {"net_doping_per_cm3": [1e+18, 1e+19, 1e+20, 1e+21], "seebeck_coefficient_microvolt_per_K": {"300 K": [-288, -120, -54, null], "600 K": [-396, -214, -105, null], "900 K": [-482, -294, -157, null]}, "seebeck_coefficient_with_scattering_by_density_of_states_microvolt_per_K": {"300 K": [-231, -73, -6, null], "600 K": [-320, -136, -20, null], "900 K": [-379, -189, -46, null]}, "seebeck_coefficient_by_axis_microvolt_per_K": {"a": {"300 K": [-290, -122, -51, null], "600 K": [-398, -214, -102, null], "900 K": [-480, -292, -154, null]}, "c": {"300 K": [-283, -115, -60, null], "600 K": [-393, -212, -114, null], "900 K": [-485, -298, -166, null]}}, "conductivity_over_relaxation_time_1e18_per_ohm_m_s": {"300 K": [0.13, 1.2, 8.9, null], "600 K": [0.11, 1.1, 8.6, null], "900 K": [0.1, 0.97, 8.2, null]}, "conductivity_over_relaxation_time_by_axis_1e18_per_ohm_m_s": {"a": {"300 K": [0.14, 1.3, 9.8, null], "600 K": [0.12, 1.2, 9.4, null], "900 K": [0.11, 1.1, 8.9, null]}, "c": {"300 K": [0.11, 0.97, 7.0, null], "600 K": [0.092, 0.86, 6.9, null], "900 K": [0.08, 0.78, 6.8, null]}}, "undoped_seebeck_coefficient_microvolt_per_K": {"600 K": -318, "900 K": -196}, "undoped_seebeck_coefficient_with_scattering_by_density_of_states_microvolt_per_K": {"600 K": -734, "900 K": -526}, "undoped_seebeck_coefficient_by_axis_microvolt_per_K": {"a": {"600 K": -320, "900 K": -201}, "c": {"600 K": -313, "900 K": -183}}, "undoped_conductivity_over_relaxation_time_1e18_per_ohm_m_s": {"600 K": 3.5e-05, "900 K": 0.003}, "undoped_conductivity_over_relaxation_time_by_axis_1e18_per_ohm_m_s": {"a": {"600 K": 3.8e-05, "900 K": 0.0032}, "c": {"600 K": 2.8e-05, "900 K": 0.0024}}, "undoped_carriers_of_each_sign_per_cm3": {"600 K": 200000000000000.0, "900 K": 1.9e+16}, "fermi_level_above_the_conduction_band_bottom_eV": {"300 K": [-0.02, 0.07, 0.27, null], "600 K": [-0.1, 0.04, 0.25, null], "900 K": [-0.22, -0.03, 0.22, null]}, "conductivity_mass_in_electron_masses": {"300 K": [0.22, 0.23, 0.32, null], "600 K": [0.25, 0.26, 0.33, null], "900 K": [0.28, 0.29, 0.34, null]}, "seebeck_mass_in_electron_masses": {"300 K": [0.2, 0.21, 0.39, null], "600 K": [0.23, 0.25, 0.41, null], "900 K": [0.3, 0.32, 0.47, null]}, "highest_power_factor_over_relaxation_time_1e10_W_per_m_K2_s": {"300 K": 4.5, "600 K": 18, "900 K": 41}, "doping_at_that_power_factor_per_cm3": {"300 K": 5e+20, "600 K": 5e+20, "900 K": 6e+20}, "seebeck_coefficient_at_that_power_factor_microvolt_per_K": {"300 K": -37, "600 K": -72, "900 K": -104}, "with_a_coefficient_of_at_least_100_microvolt_per_K": {"highest_power_factor_over_relaxation_time_1e10_W_per_m_K2_s": {"300 K": 1.7, "600 K": 9.9}, "doping_at_that_power_factor_per_cm3": {"300 K": 9e+18, "600 K": 1e+20}, "seebeck_coefficient_at_that_power_factor_microvolt_per_K": {"300 K": -130, "600 K": -101}}, "gap_of_these_bands_eV": 1.14}, "structure": {"cell": {"a": 4.177, "c": 5.92}, "sites": [["Al", "2g", 0, 0.5, 0.2692], ["Sb", "1a", 0, 0, 0], ["As", "1c", 0.5, 0.5, 0.5]], "relaxed_in": "r²SCAN+rVV10", "starting_structure": "an ordered model of a disordered alloy, made by putting other elements into a structure from the Materials Project or the Crystallography Open Database and relaxing it with the learned potential PET-OMat"}, "ground_state": {"method": "r²SCAN+rVV10", "program": "dft", "energy_above_hull_meV_per_atom": 37, "magnetic_order": "none"}, "notes_on_the_results": {"notes": ["The bands are r²SCAN's, corrected by a fit to HSE06's own levels at 63 k-points. Near the edges the fit misses a point that is left out of it by about 1 meV, on average.", "The bands have a gap of 1.14 eV, against a gap of 0.90 eV in r²SCAN with spin–orbit coupling.", "Within 0.3 eV of their bottom, the conduction bands have minima at Γ (one valley) and at M (one valley, 0.21 eV higher). Valleys with a barrier of under 15 meV between them count as one.", "The undoped values hang on the gap, and the coefficient above all on the assumption that electrons and holes have the same relaxation time. At 600 and 900 K they hold only for a perfect crystal, since a real one's defects can outnumber so few carriers. At 600 K the coefficient can be tens of μV/K off, since the sums count no state over 18 kT from the Fermi level. At 300 K the gap is too wide for the sums to give them.", "A null Seebeck coefficient at one doping is where the Fermi level would lie over 0.5 eV beyond the gap, which wasn't calculated.", "The highest power factor is sought among the dopings of 10¹⁷ to 10²¹ per cm³ that give the coefficient the carriers' own sign, and leave the Fermi level within 0.5 eV of the gap. At 300, 600 and 900 K it is still rising at one of those limits. At 300 and 600 K its coefficient is under 100 μV/K in size, so the carriers' own conduction of heat would leave a poor thermoelectric."]}, "run_times": {"this_property": ["r²SCAN single point, 2 runs (4 atoms): 5 s (96 k-points) and 9 s (392 k-points) on 4 vCPUs (AMD EPYC).", "r²SCAN single point with band energies, 2 runs (4 atoms, 96 k-points): 5 s (bands at 78 k-points) and 5 s (bands at 14 k-points) on 4 vCPUs (AMD EPYC).", "r²SCAN+SOC single point with band energies, 6 runs (4 atoms, 96 k-points): from 6 s (bands at 15 k-points) to 16 s (bands at 59 k-points) on 4 vCPUs (AMD EPYC), summing to 59 s.", "r²SCAN+SOC single point with band energies (4 atoms, 96 k-points, bands at 100 k-points): 10 s on 16 vCPUs (AMD EPYC).", "Gaussian-process model of a hybrid's correction to the bands, 3 runs: 1 s each on 4 vCPUs (AMD EPYC), summing to 3 s.", "HSE06+SOC single point with band energies, 2 runs (4 atoms, 64 k-points, light settings): 48 s (bands at 20 k-points) and 59 s (bands at 28 k-points) on 16 vCPUs (AMD EPYC).", "BoltzTraP2, band interpolation and Boltzmann transport (4 atoms, 14 bands, 197 irreducible k-points): 18 s on 4 vCPUs (AMD EPYC).", "BoltzTraP2, band interpolation and search for valleys (4 atoms, 14 bands, 197 irreducible k-points): 12 s on 4 vCPUs (AMD EPYC).", "Together these used 39 vCPU-minutes."]}}